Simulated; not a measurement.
{"formula": "Ba2Mg6Au3", "space_group": "P-62m", "property": "electric field gradients and quadrupole couplings", "method": {"name": "r²SCAN", "program": "dft", "known_error": "These runs use's own PAW data, which differ from the ground state's."}, "notes": ["The gradients are for atoms at rest. Vzz is the tensor's principal value of largest size. A coupling is the size of eQVzz/h, for the isotope's tabulated quadrupole moment Q (Stone, IAEA, INDC(NDS)-0833, 2021). A site's number counts its element's sites in the structure's order.", "Spin–orbit coupling is left out, which can move the gradients at and beside Au. In our tests it moved some heavy elements' by next to nothing, and Bi's in Bi₂Se₃ by over half."], "caution": "Some of these results are doubtful; see the notes after them.", "structure": {"cell": {"a": 8.658, "c": 4.515}, "sites": [["Ba", "2c", "1/3", "2/3", 0], ["Mg", "3f", 0.2018, 0, 0], ["Mg", "3g", 0.7098, 0, 0.5], ["Au", "3g", 0.3772, 0, 0.5]], "relaxed_in": "r²SCAN", "starting_structure": "a calculated one from the Alexandria database"}, "values": {"sites": {"Ba": {"Vzz_1e21_V_per_m2": null}, "Mg1": {"Vzz_1e21_V_per_m2": -0.65, "asymmetry": 0.94, "isotope": "25Mg", "quadrupole_coupling_size_MHz": 3.13, "highest_NQR_line_MHz": 0.837}, "Mg2": {"Vzz_1e21_V_per_m2": 0.7, "asymmetry": 0.02, "isotope": "25Mg", "quadrupole_coupling_size_MHz": 3.39, "highest_NQR_line_MHz": 1.02}, "Au": {"Vzz_1e21_V_per_m2": -14.9, "asymmetry": 0.76, "Vzz_axis": "at right angles to c (towards a neighbouring Mg)", "isotope": "197Au", "quadrupole_coupling_size_MHz": 198, "highest_NQR_line_MHz": 108}}}, "ground_state": {"method": "r²SCAN", "program": "dft", "energy_above_hull_meV_per_atom": 94, "magnetic_order": "none"}, "notes_on_the_results": {"notes": ["In 10²¹ V/m², Vzz comes out as +1.06 (asymmetry 0.00) at Ba. That isn't given as a value, since it changes much with the k-points.", "By Löwdin's projections in the DFT code, Au's d orbitals hold 9.80 electrons, and dxy + dx²−y² − (dxz + dyz)/2 − dz² is −0.01, with z along the axis of Vzz. These counts move charge from anions to cations, so they compare only between sites with like neighbours, and to about 0.03 electron. A positive imbalance makes Vzz more positive, but uneven p orbitals, which aren't counted, often outweigh it.", "The gradient at Au is less sure than the known error says. Those of linear gold(I) were 11 to 38% too small, and those of square-planar gold(III) up to 1.9 mm/s off, most of all where the measured one is near zero.", "At Mg1 and Mg2, a coarser mesh of k-points may change the gradient by up to a quarter, or by 0.04 × 10²¹ V/m² where it is small.", "Where the asymmetry is near 1, Vzz's sign and axis say little."]}, "run_times": {"this_property": ["r²SCAN single point with electric field gradients (11 atoms, 896 k-points): 72 s on 4 vCPUs (Intel Xeon).", "r²SCAN single point with electric field gradients on a coarser k-mesh as a check (11 atoms, 396 k-points): 23 s on 4 vCPUs (Intel Xeon).", "r²SCAN single point (11 atoms, 396 k-points): 51 s on 4 vCPUs (Intel Xeon).", "Together these used 9.7 vCPU-minutes."]}}